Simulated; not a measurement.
{"material": "amorphous Ti₃₇Al₃₅Hf₂₈ oxide", "family": "amorphous high-κ oxides", "design": {"base": "Al", "second": "Ti", "second_percent": 37, "third": "Hf", "third_percent": 28, "fourth": null, "fourth_percent": 0, "nitrogen": 0}, "nominal_atomic_percent": {"Al": 12.39, "Hf": 9.91, "O": 64.6, "Ti": 13.1}, "method": "One cell of this glass, which learned potentials quenched from the melt and DFT then relaxed. One cell's values scatter about the glass's. Springs kept the hot anions from pairing. So fast a quench leaves more disorder than a real glass has, and the composition may really crystallise or unmix. VASP then calculated the cells in r²SCAN+rVV10 at one k-point, without spin. A cell counts as relaxed if no force is over 0.15 eV/Å. A learned potential proposes how the ions follow a strain or a field, and directions in which it slides are pinned. That can leave one cell's modulus a fifth too high. The moduli are Voigt's averages, an upper bound. Neighbours are counted within 1.32 times the cation's usual distance to its three nearest anions, and their means are over the cations. The mean bond length averages each kind of bond's median. The formation energy is from the elements' crystals and molecules, whose runs had their own cutoff and k-meshes, with no correction. The electrons' responses are plain r²SCAN's. The spectrum is of independent electrons on a finer mesh, with the empty bands raised by HSE06's shift. Tauc's line is fitted where α is 30,000 to 200,000 per cm, and no gap is given where it ends well below the cells' lowest transitions. The index is at 633 nm, from ε∞ in a finite field, with that spectrum's dispersion.", "check_against_measurements": {"summary": "Against measurements on dense films and bulk glasses of oxides and oxynitrides, this method's mean error, and its root-mean-square error in a change, were: density 1% low and 5% (45 cases); Young's modulus 18% low and 21% (29 cases); index 1% high and 3% (34 cases); dielectric constant κ 3% low and 37% (76 cases); Tauc gap 13% low and 23% (31 cases, and 1 with no value). Over amorphous materials of all sorts, they were 1% high and 2% for 50 bond lengths, and 1% high and 13% for 53 coordination numbers. No formation energy or thermal conductivity was compared.", "properties": {"density": {"bar": "met", "least_change_taken_as_resolved": "12%"}, "Young's modulus": {"bar": "missed, with an error in a change of 21% (23% among films), against a bar of 11% and 64% for predicting no change", "least_change_taken_as_resolved": "26%"}, "refractive index": {"bar": "missed, with an error in a change of 4.1% among films, against a bar of 3.5% and 19% for predicting no change", "least_change_taken_as_resolved": "7%"}, "dielectric constant κ": {"bar": "missed, with an error in a change of 37% (45% among films), against a bar of 15% and 90% for predicting no change", "least_change_taken_as_resolved": "57%"}, "Tauc gap": {"bar": "missed, with an error in a change of 23%, against a bar of 9% and 39% for predicting no change", "least_change_taken_as_resolved": "26%"}, "mean bond length": {"bar": "missed, with an error in a change of 2.7% among films, against a bar of 2% and 22% for predicting no change", "least_change_taken_as_resolved": "4%"}, "mean coordination number": {"bar": "missed, with an error in a change of 13% (15% among films), against a bar of 10% and 69% for predicting no change", "least_change_taken_as_resolved": "17%"}}}, "atoms_in_the_cell": {"Al": 12, "Hf": 10, "O": 64, "Ti": 13}, "density_g_per_cm3": 5.635, "youngs_modulus_gpa": 151.112, "mean_coordination": 5.6, "mean_bond_length_angstrom": 1.973, "formation_energy_ev_per_atom": -3.4, "static_dielectric_constant": 19.852, "refractive_index": 2.112, "tauc_gap_ev": 3.972, "bulk_modulus_gpa": 132.859, "shear_modulus_gpa": 57.657, "electronic_dielectric_constant": 4.283, "hse06_gap_between_levels_at_gamma_ev": 3.856, "failures": [], "structure_from_the_learned_potential": {"cubic_cell_side_angstrom": 10.361, "positions_angstrom": {"Al": [[5.641, 8.065, 9.789], [3.297, 0.555, 9.688], [1.234, 6.98, 6.189], [0.827, 9.531, 9.444], [2.627, 9.179, 7.131], [9.327, 6.354, 2.757], [2.455, 0.432, 1.831], [2.935, 9.956, 4.543], [2.012, 2.22, 5.267], [2.013, 7.481, 2.294], [5.072, 10.267, 7.524], [5.816, 8.641, 5.472]], "Hf": [[9.1, 4.214, 0.264], [9.154, 4.594, 7.345], [1.309, 6.101, 9.482], [3.346, 3.19, 7.883], [4.979, 2.682, 4.231], [7.922, 1.339, 5.573], [5.77, 7.187, 2.607], [1.764, 3.892, 2.104], [5.494, 0.137, 2.325], [0.205, 1.623, 7.901]], "O": [[9.828, 4.605, 2.729], [3.726, 7.301, 2.949], [5.352, 6.251, 4.458], [9.505, 2.741, 6.229], [7.329, 3.962, 1.365], [0.381, 5.654, 6.998], [9.516, 5.723, 9.131], [7.385, 0.642, 1.782], [3.317, 3.942, 0.848], [1.255, 3.428, 4.258], [0.182, 7.663, 3.028], [5.227, 3.821, 9.45], [3.792, 4.089, 3.369], [4.878, 4.89, 7.185], [2.367, 1.942, 9.107], [2.142, 6.998, 0.623], [10.1, 7.897, 5.631], [9.16, 2.306, 1.217], [3.818, 10.177, 6.123], [7.422, 1.339, 9.496], [1.209, 10.07, 7.797], [1.869, 5.798, 3.075], [8.884, 0.394, 7.245], [9.912, 0.412, 9.633], [6.542, 3.952, 4.454], [0.756, 4.574, 0.446], [2.018, 8.566, 5.372], [8.57, 8.366, 8.06], [6.495, 10.092, 6.321], [6.896, 2.499, 6.873], [4.673, 7.828, 6.56], [1.699, 1.963, 2.031], [8.742, 2.321, 3.854], [2.658, 4.983, 8.453], [6.178, 9.449, 8.81], [2.142, 7.494, 7.728], [7.316, 5.567, 6.99], [7.324, 7.714, 5.591], [3.707, 2.649, 5.766], [8.315, 9.142, 0.163], [9.827, 3.181, 8.848], [3.707, 9.606, 8.565], [4.094, 0.572, 0.923], [8.955, 5.101, 5.188], [5.624, 8.631, 1.131], [1.44, 0.613, 4.814], [4.701, 6.765, 8.985], [5.375, 5.742, 1.339], [7.649, 6.513, 3.343], [1.952, 10.078, 0.251], [8.932, 6.354, 1.045], [4.834, 1.553, 8.293], [0.222, 7.934, 9.62], [9.035, 10.017, 4.805], [10.067, 10.166, 2.409], [3.872, 0.806, 3.525], [2.162, 9.33, 2.903], [6.995, 6.864, 9.552], [6.476, 1.281, 4.072], [7.57, 4.162, 9.017], [5.527, 2.456, 2.137], [5.623, 8.999, 3.748], [2.701, 5.965, 5.707], [1.59, 2.667, 6.902]], "Ti": [[0.283, 9.322, 4.065], [7.516, 2.478, 2.386], [5.042, 4.023, 1.01], [6.194, 5.432, 8.529], [8.81, 7.37, 9.887], [3.807, 6.409, 7.358], [3.443, 5.786, 4.046], [8.654, 8.748, 6.254], [6.482, 2.531, 8.609], [7.986, 10.009, 8.863], [9.818, 3.707, 4.373], [9.138, 0.45, 1.082], [7.056, 5.637, 5.026]]}}, "structure_relaxed_by_dft": {"cubic_cell_side_angstrom": 10.343, "positions_angstrom": {"Al": [[5.62, 8.059, 9.766], [3.286, 0.558, 9.672], [1.227, 6.965, 6.172], [0.823, 9.513, 9.436], [2.623, 9.156, 7.12], [9.307, 6.345, 2.746], [2.466, 0.431, 1.84], [2.933, 9.933, 4.539], [2.012, 2.218, 5.261], [2.007, 7.472, 2.292], [5.059, 10.253, 7.513], [5.805, 8.631, 5.469]], "Hf": [[9.082, 4.214, 0.257], [9.135, 4.582, 7.333], [1.308, 6.097, 9.468], [3.335, 3.185, 7.865], [4.978, 2.67, 4.225], [7.921, 1.338, 5.558], [5.744, 7.175, 2.6], [1.762, 3.874, 2.094], [5.499, 0.137, 2.323], [0.226, 1.627, 7.9]], "O": [[9.795, 4.595, 2.733], [3.713, 7.287, 2.957], [5.338, 6.209, 4.444], [9.495, 2.725, 6.215], [7.305, 3.961, 1.347], [0.383, 5.636, 6.979], [9.497, 5.721, 9.101], [7.385, 0.653, 1.79], [3.311, 3.905, 0.831], [1.267, 3.428, 4.248], [0.185, 7.646, 3.021], [5.22, 3.828, 9.433], [3.785, 4.062, 3.352], [4.853, 4.867, 7.173], [2.335, 1.926, 9.075], [2.159, 6.994, 0.618], [10.079, 7.87, 5.612], [9.151, 2.318, 1.211], [3.811, 10.164, 6.114], [7.409, 1.345, 9.488], [1.204, 10.046, 7.785], [1.861, 5.779, 3.055], [8.869, 0.399, 7.243], [9.894, 0.42, 9.621], [6.555, 3.928, 4.399], [0.748, 4.576, 0.449], [2.013, 8.546, 5.366], [8.558, 8.349, 8.044], [6.485, 10.082, 6.314], [6.883, 2.499, 6.856], [4.66, 7.814, 6.543], [1.682, 1.947, 2.035], [8.744, 2.303, 3.843], [2.655, 4.978, 8.436], [6.174, 9.438, 8.79], [2.136, 7.477, 7.715], [7.284, 5.548, 6.975], [7.306, 7.691, 5.578], [3.709, 2.642, 5.764], [8.306, 9.131, 0.165], [9.81, 3.183, 8.834], [3.701, 9.584, 8.555], [4.097, 0.577, 0.917], [8.93, 5.087, 5.184], [5.622, 8.616, 1.129], [1.433, 0.612, 4.81], [4.685, 6.76, 8.961], [5.346, 5.727, 1.336], [7.629, 6.506, 3.334], [1.946, 10.061, 0.262], [8.916, 6.333, 1.038], [4.82, 1.56, 8.284], [0.221, 7.919, 9.61], [9.013, 10.0, 4.808], [10.055, 10.158, 2.422], [3.855, 0.804, 3.509], [2.156, 9.309, 2.905], [6.971, 6.85, 9.538], [6.467, 1.269, 4.067], [7.562, 4.158, 8.991], [5.524, 2.438, 2.133], [5.611, 8.98, 3.748], [2.69, 5.951, 5.696], [1.583, 2.694, 6.882]], "Ti": [[0.283, 9.316, 4.052], [7.506, 2.501, 2.395], [5.034, 4.004, 1.009], [6.174, 5.423, 8.514], [8.788, 7.36, 9.863], [3.79, 6.389, 7.343], [3.427, 5.758, 4.036], [8.64, 8.723, 6.239], [6.474, 2.534, 8.594], [7.977, 10.001, 8.843], [9.809, 3.694, 4.375], [9.124, 0.469, 1.089], [7.048, 5.629, 5.008]]}}, "run_times": ["melt and quench on the learned potential PET-MAD-S 1.6 (with VASP's single points, to correct its pressure), 6 runs (96 to 104 atoms): 6,669 to 12,109 s each on 4 vCPUs (AMD EPYC).", "r²SCAN+rVV10 relaxation in VASP, 6 runs (96 to 104 atoms): 344 to 1,376 s each on 16 vCPUs (AMD EPYC, Intel Xeon).", "r²SCAN response to a field in VASP, 4 runs (96 to 99 atoms): 898 to 1,702 s each on 16 vCPUs (AMD EPYC, Intel Xeon).", "r²SCAN+rVV10 force constants in VASP, 4 runs (96 to 99 atoms): 617 to 1,511 s each on 16 vCPUs (AMD EPYC, Intel Xeon).", "r²SCAN+rVV10 elastic constants in VASP, 6 runs (96 to 104 atoms): 941 to 1,530 s each on 16 vCPUs (AMD EPYC).", "HSE06 levels in VASP, 4 runs (96 to 99 atoms): 139 to 751 s each on 16 vCPUs (AMD EPYC, Intel Xeon).", "r²SCAN optical spectrum in VASP, 4 runs (96 to 99 atoms): 341 to 967 s each on 16 vCPUs (AMD EPYC, Intel Xeon)."]}